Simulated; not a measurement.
{"what": "The passage of one Ti atom through monolayer h-BN with a four-atom hole (one N and its three neighbours) whose 6 rim atoms are replaced by O.", "series": ["Metals through monolayer h-BN with a four-atom hole (one N and its three neighbours) whose 6 rim atoms are replaced by O (the metal changes)", "Ti through openings in monolayer h-BN (the opening changes)"], "method": "Plane-wave PAW DFT in our DFT code, with a smooth cutoff about 540 eV, Gaussian smearing of 0.01 eV, a dipole correction and a search for lower electronic states at each minimum and top. Structures, and every value that names no other method, are from r²SCAN+rVV10 on Γ alone, at its own lattice constant. The values of HSE06+rVV10, rev-vdW-DF2, RPBE are single points at those structures, and not their own minima or saddles. HSE06's rVV10 has our DFT code's own fitted damping. RPBE has no dispersion. The periodic cell is neutral, with one guest, and the sheet free-standing, with no substrate, metal film or field. Energies are static, with no zero-point or thermal terms, and with collinear spin and no spin–orbit coupling.", "search": "The learned potential PET-MAD-S 1.6 proposed the structures: it dropped the atom on up to ten spots of each face (or of one, where they're alike) and put it at 16 random places in the sheet, all within 3.1 Å of the defect's middle. The minima and tops given here were then relaxed in r²SCAN+rVV10, with every atom free and the cell fixed, the tops by a climbing elastic band. The atom was also dropped into the widest channel in r²SCAN+rVV10 itself. The path is the lowest over all those hops, which may be joined through copies by symmetry. Hops that looked far lower than the highest weren't climbed. No path was tried on which the atom stays behind in place of one of the sheet's, so a lower route may exist.", "lab_check": "The barriers are unchecked, as we found no measured one for a metal's passage through a known opening. Against related measurements, mostly on supported sheets or bulk crystals, r²SCAN+rVV10 missed two of our marks. Taking a top under the free atom's energy plus 0.3 eV as passable, it gave 4 of 5 reported outcomes (3 of them inferred with DFT's help), but not the only one that was blocked, Au at bilayer silica. For K on graphene it gave a binding 46% (0.46 eV) stronger, and a height just over 7% lower, than those on graphite, against marks of 25% and 7%. It met our marks on 6 bond lengths in graphene's holes (1.2% off on average; 4 are EXAFS fits of N-doped carbon powders) and on adatoms' sites and magnetism (5 of 6 right, but not Co's site).", "known_errors": "The search can miss a lower path or minimum. A second one, with other random starts and twice the effort, moved 5 of 58 random cases' barriers by over 0.1 eV: one down by 0.4 eV (53%), and four up by 8 to 14%. Another learned potential led DFT to a barrier over 0.1 eV lower in 2 of 27 (by 4 to 5%), and to such a deeper minimum in 1 of 28 (by 7% of its binding). Cells about twice as large moved 10 barriers by 0.05 eV on average (1.5% of their mean, but 45% of the smallest), and their binding energies by up to 7%, though the cases that depend most on the k-mesh weren't among them. In 4 cases VASP, on the same structures, differed by up to 0.02 eV in the barrier (at most 8%) and up to 0.13 eV in the binding energy (29% of that one).", "definitions": "A minimum counts if the guest has pulled none of the sheet's atoms from its place and lies within 3.9 Å of the defect's axis, or else only where no other was found. A landing is the lowest such one that an atom dropped from that side relaxed into, which can lie within the sheet, or at which the proposed paths stopped at over 0.5 Å from the middle on that side, if the way from there has the same top. A barrier is the path's top over that landing, so it leaves out the energy to get away again afterwards. The binding energy is the free atom's and the empty sheet's, less that of the deepest minimum that counts, which needn't lie on the path. A height is over the sheet's middle plane, as that lies about the atom. The solid metal is hcp Ti.", "empty_sheet": {"cell": "B33O6N29", "unstrained_lattice_constant_A": 2.499, "faces_are_alike": true, "widest_straight_channel_radius_to_the_nuclei_A": 2.56, "buckling_A": 0.01, "cell_moment_muB": {"r²SCAN+rVV10": 0.0, "HSE06+rVV10": 0.0, "rev-vdW-DF2": 0.0, "RPBE": 0.0}, "highest_filled_and_lowest_empty_level_from_the_upper_vacuum_eV": {"r²SCAN+rVV10": [-6.24, -0.85], "HSE06+rVV10": [-6.8, -1.04]}, "about": "This is the lowest form that was found from starts near the plain cut. One whose atoms have hopped to other sites could be lower.", "largest_move_as_the_opening_relaxed_A": 0.1}, "free_atom_moment_muB": {"r²SCAN+rVV10": 4.0, "HSE06+rVV10": 2.0, "rev-vdW-DF2": 3.47, "RPBE": 3.67}, "energies": {"barrier_from_above_eV": {"r²SCAN+rVV10": 0.14, "HSE06+rVV10": 0.02, "rev-vdW-DF2": 0.09, "RPBE": 0.28}, "binding_energy_eV": {"r²SCAN+rVV10": 0.99, "HSE06+rVV10": 0.81, "rev-vdW-DF2": 1.29, "RPBE": 0.63}, "top_over_the_free_atom_eV": {"r²SCAN+rVV10": -0.85, "HSE06+rVV10": -0.79, "rev-vdW-DF2": -1.2, "RPBE": -0.36}, "deepest_minimum_over_the_solid_metal_eV": {"r²SCAN+rVV10": 3.89}, "top_over_the_solid_metal_eV": {"r²SCAN+rVV10": 4.03}, "deepest_minimum_over_an_adatom_on_the_perfect_sheet_eV": {"r²SCAN+rVV10": -0.15, "HSE06+rVV10": -0.12, "rev-vdW-DF2": -0.38, "RPBE": -0.26}, "top_over_an_adatom_on_the_perfect_sheet_eV": {"r²SCAN+rVV10": -0.01, "HSE06+rVV10": -0.09, "rev-vdW-DF2": -0.28, "RPBE": 0.01}}, "agreement": {"barrier_from_above": "The 4 functionals span 0.26 eV (186% of r²SCAN+rVV10's value), and agree on the sign.", "binding_energy": "The 4 functionals span 0.66 eV (67% of r²SCAN+rVV10's value), and agree on the sign.", "top_over_the_free_atom": "The 4 functionals span 0.84 eV (99% of r²SCAN+rVV10's value), and agree on the sign."}, "landing_from_above": {"height_A": 0.29, "nearest_neighbours_A": {"O": [2.1, 2.25, 2.4], "B": [2.2]}, "guest_hirshfeld_moment_muB": 2.08, "guest_bader_charge_e": 1.0, "largest_move_of_a_sheet_atom_A": 0.57, "cell_moment_muB": {"r²SCAN+rVV10": 2.0, "HSE06+rVV10": 2.0, "rev-vdW-DF2": 2.0, "RPBE": 2.0}, "highest_filled_and_lowest_empty_level_from_the_upper_vacuum_eV": {"r²SCAN+rVV10": [-2.67, -1.42], "HSE06+rVV10": [-3.12, -1.32]}}, "top_of_the_path": {"height_A": -0.02, "nearest_neighbours_A": {"O": [2.35, 2.36, 2.54, 2.55], "B": [2.74]}, "guest_hirshfeld_moment_muB": 2.41, "guest_bader_charge_e": 0.78, "largest_move_of_a_sheet_atom_A": 0.19, "cell_moment_muB": {"r²SCAN+rVV10": 2.0, "HSE06+rVV10": 2.0, "rev-vdW-DF2": 2.0, "RPBE": 2.0}, "highest_filled_and_lowest_empty_level_from_the_upper_vacuum_eV": {"r²SCAN+rVV10": [-2.0, -1.45], "HSE06+rVV10": [-2.07, -1.49]}, "energy_of_bending_the_sheet_alone_eV": 0.45}, "path": {"about": "From above to below, in r²SCAN+rVV10. Energies count from the landing from above, and the images' include the smearing's entropy.", "steps": [{"minimum_eV": 0.0, "height_A": 0.29, "nearest_neighbours_A": {"O": [2.1, 2.25, 2.4], "B": [2.2]}}, {"hop": "climbed", "top_eV": 0.14, "images_height_A": [0.29, 0.06, -0.02, 0.0, -0.29], "images_eV": [0.0, 0.02, 0.14, 0.02, 0.0], "images_cell_moment_muB": [2.0, 2.0, 2.0, 2.0, 2.0]}, {"minimum_eV": 0.0, "height_A": -0.29, "nearest_neighbours_A": {"O": [2.1, 2.25, 2.4], "B": [2.2]}}], "crosses_this_far_from_the_axis_A": 0.4}, "structures": {"about": "Cartesian positions in Å, from r²SCAN+rVV10, of the guest and of 24 of the sheet's atoms about its way.", "cell": [[14.996, 0.0, 0.0], [-7.498, 12.987, 0.0], [0.0, 0.0, 14.0]], "empty": ["B -2.44 2.88 0.00", "O -1.20 2.26 0.00", "N -2.49 4.33 0.00", "B 1.28 -3.55 0.00", "O 1.35 -2.17 0.00", "O 2.56 -0.09 0.00", "B 0.00 2.93 0.00", "O 1.20 2.26 0.00", "N 0.00 4.36 0.00", "B 2.53 -1.46 0.00", "N 3.78 -2.18 0.00", "B 3.71 0.67 0.00", "B 2.44 2.88 0.00", "N 3.68 2.13 0.00", "N 2.49 4.33 0.00", "N -4.99 -0.01 0.00", "N -3.78 -2.18 0.00", "B -3.71 0.67 0.00", "O -2.56 -0.09 0.00", "N -3.68 2.13 0.00", "B -1.28 -3.55 0.00", "N 0.00 -4.25 0.00", "B -2.53 -1.46 0.00", "O -1.35 -2.17 0.00"], "landing_from_above": ["Ti 0.24 0.67 0.19", "B -2.43 2.88 -0.21", "O -1.22 2.27 -0.43", "N -2.48 4.32 0.00", "B 1.27 -3.56 0.05", "O 1.35 -2.16 0.04", "O 2.50 -0.08 -0.03", "B 0.02 2.86 0.17", "O 1.25 2.34 -0.56", "N 0.01 4.34 0.22", "B 2.54 -1.48 0.01", "N 3.77 -2.18 0.01", "B 3.71 0.70 -0.10", "B 2.46 2.92 -0.25", "N 3.69 2.14 -0.18", "N 2.50 4.34 0.00", "N -4.99 -0.01 -0.02", "N -3.78 -2.18 0.06", "B -3.72 0.68 -0.04", "O -2.54 -0.09 0.06", "N -3.69 2.12 -0.14", "B -1.28 -3.55 0.08", "N 0.00 -4.25 0.06", "B -2.55 -1.47 0.08", "O -1.35 -2.16 0.10"], "top_of_the_path": ["Ti 0.00 0.21 -0.02", "B -2.44 2.88 -0.01", "O -1.19 2.24 0.01", "N -2.49 4.32 0.06", "B 1.27 -3.55 -0.01", "O 1.35 -2.15 -0.02", "O 2.53 -0.09 0.01", "B 0.01 2.95 0.19", "O 1.19 2.24 -0.11", "N 0.00 4.37 0.13", "B 2.55 -1.48 0.00", "N 3.78 -2.18 0.01", "B 3.71 0.68 -0.02", "B 2.44 2.88 -0.07", "N 3.68 2.12 -0.06", "N 2.49 4.32 0.01", "N -4.98 -0.01 -0.05", "N -3.78 -2.18 -0.03", "B -3.71 0.68 -0.06", "O -2.53 -0.09 -0.09", "N -3.68 2.12 -0.04", "B -1.27 -3.55 0.01", "N 0.00 -4.25 0.00", "B -2.55 -1.48 -0.04", "O -1.35 -2.15 0.01"]}, "run_times": ["relaxation with r²SCAN+rVV10 in our DFT code (2 atoms): 4 s on 8 vCPUs (AMD EPYC).", "starting structures, relaxed by the learned potential PET-MAD-S 1.6 (68 atoms): 58 s on 4 vCPUs (AMD EPYC).", "r²SCAN+rVV10 relaxations in our DFT code, with searches for lower electronic states, 8 runs (68 to 69 atoms): 30 to 588 s each on 16 vCPUs (AMD EPYC).", "a search for resting places and paths, by the learned potential PET-MAD-S 1.6 (69 atoms): 82 s on 8 vCPUs (Intel Xeon).", "r²SCAN+rVV10 climbing elastic band in our DFT code, with a search for lower electronic states at its top (69 atoms): 1,035 s on 16 vCPUs (AMD EPYC).", "single points in our DFT code, with searches for lower electronic states, by r²SCAN+rVV10, rev-vdW-DF2, RPBE, 4 runs (1 to 69 atoms): 61 to 559 s each on 16 vCPUs (AMD EPYC).", "HSE06+rVV10 single point in our DFT code, started from r²SCAN+rVV10's, with searches for lower electronic states, 3 runs (1 to 69 atoms): 30 to 40 s each on one H200.", "single points in our DFT code, with searches for lower electronic states, by r²SCAN+rVV10 (68 atoms): 25 s on 16 vCPUs (AMD EPYC).", "r²SCAN+rVV10 single points of the free atom in our DFT code, from 2 starts of its spin, with searches for lower electronic states (1 atoms): 177 s on 8 vCPUs (Intel Xeon).", "rev-vdW-DF2 single points of the free atom in our DFT code, from 2 starts of its spin, with searches for lower electronic states (1 atoms): 237 s on 8 vCPUs (Intel Xeon).", "RPBE single points of the free atom in our DFT code, from 2 starts of its spin, with searches for lower electronic states (1 atoms): 212 s on 8 vCPUs (Intel Xeon).", "HSE06+rVV10 single points of the free atom in our DFT code, from 2 starts of its spin, with searches for lower electronic states (1 atoms): 242 s on 8 vCPUs (AMD EPYC).", "HSE06+rVV10 single point in our DFT code, started from r²SCAN+rVV10's, with searches for lower electronic states (68 atoms): 20 s on one H100.", "r²SCAN+rVV10 relaxation of the solid metal in our DFT code (2 atoms): 27 s on 8 vCPUs (AMD EPYC)."]}